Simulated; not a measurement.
{"formula": "Fe3Rh12Cu", "space_group": "P4/mmm", "property": "electric field gradients and quadrupole couplings", "method": {"name": "r²SCAN", "program": "dft", "known_error": "In our tests on 74 crystals, none a known magnet or with a U, 83 quadrupole couplings lay typically 10% from the measured ones, but small ones can be far off, and in four salts with nearly degenerate d orbitals Fe's Mössbauer splittings were mostly 1.6 to 3 times too large."}, "notes": ["The gradients are those of the magnetic state, whose order, uneven filling of the orbitals or slight distortion can give a site a gradient or an asymmetry that the structure's symmetry forbids.", "The remaining notes are on the crystal's structure and ground state.", "r²SCAN puts the magnetic metals Cr, Fe and Co too low in energy beside many of their compounds, so one that has been made can seem unstable, most of all where that element is among its competing phases.", "r²SCAN can give a metal moments that are too large, or that the real one lacks, and can choose the wrong order."], "caution": "Some of these results are doubtful; see the notes after them.", "structure": {"cell": {"a": 3.775, "c": 15.069}, "sites": [["Fe", "1a", 0, 0, 0], ["Fe", "2g", 0, 0, 0.2521], ["Rh", "1c", 0.5, 0.5, 0], ["Rh", "1d", 0.5, 0.5, 0.5], ["Rh", "2h", 0.5, 0.5, 0.2492], ["Rh", "4i", 0, 0.5, 0.125], ["Rh", "4i", 0, 0.5, 0.3744], ["Cu", "1b", 0, 0, 0.5]], "relaxed_in": "r²SCAN", "starting_structure": "a calculated one from the Alexandria database"}, "values": {"sites": null}, "ground_state": {"method": "r²SCAN", "program": "dft", "energy_above_hull_meV_per_atom": 43, "magnetic_order": "antiferromagnetic", "kind_of_order_is_decided_in_this_method": false}, "notes_on_the_results": {"notes": ["The gradients are for atoms at rest. Vzz is the tensor's principal value of largest size, in 10²¹ V/m², and η its asymmetry. C_Q is the size of eQVzz/h, for ⁶³Cu, which has spin 3/2 and Q = −220 mb (Stone, IAEA, INDC(NDS)-0833, 2021). A site's number counts its element's sites in the structure's order. None is given as a value, since a gradient at Cu didn't settle.", "The gradient at Cu didn't settle, since its Vzz of about +0.26 changes by 0.09 on a coarser mesh of k-points.", "Vzz at other sites: Fe1 −0.11, Fe2 −0.38, Rh1 −1.03, Rh2 +1.88, Rh3 −0.63, Rh4 −1.28, Rh5 +0.50. Vzz at Fe1 is unsure, since it changes much with the k-points.", "At another element's site that isn't called unsure, a coarser mesh of k-points may change the gradient by up to a quarter, or by 0.04 × 10²¹ V/m² where it is small.", "The remaining notes are on the crystal's structure and ground state.", "The magnetic order is undecided, since the lowest states are too close to rank with confidence."]}, "run_times": {"this_property": ["r²SCAN single point with electric field gradients, 2 runs (32 atoms, spin-polarised): 2.3 min (128 k-points) and 6.1 min (242 k-points) on 16 vCPUs (Intel Xeon)."]}}